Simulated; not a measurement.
{"formula": "Zr3TiBi2", "space_group": "Immm", "property": "surface energy and work function", "of": {"face": "(0 1 1)", "terminations": ["Bi, with Ti at 0.57 Å beneath it as cut", "Zr, with Zr at 0.72 Å and Zr at 1.44 Å beneath it as cut"]}, "method": {"name": "r²SCAN on a slab", "program": "dft", "known_error": "In our r²SCAN tests on four faces of Fe and Ni, work functions were 0.25 to 1.0 eV too low, and Fe's mean surface energy matched measurement; other magnets' are untested."}, "notes": ["The slab was started in the crystal's magnetic order, and no other was tried at the face.", "The surface stress is rough: in our test on one face of a metal, it went from 0.8 to 1.9 N/m with the mesh and the thickness.", "The moments are sizes, for each element's outermost atoms, however deep those lie. Each is within a sphere whose radius is about 0.4 of its atom's shortest bond, so a change in that bond at the face changes the value by that alone.", "The cut breaks 21.3 Zr–Bi (3.00 to 3.07 Å) and 12.1 Zr–Ti (2.95 to 3.49 Å) bonds per nm², for the two new faces together.", "The slab's two sides differ, so its energy and stress are their means, and any pair of numbers is in the order of the terminations.", "The slab is bare and stoichiometric. A learned potential (PET-OMat) chose its cut and starting positions, from which r²SCAN relaxed it, with its middle held. A reconstruction may have been missed, and no other thickness was tried.", "The values leave out spin–orbit coupling."], "caution": "The crystal's structure or ground state is in some doubt; see the notes after the results.", "structure": {"cell": {"a": 4.018, "b": 4.333, "c": 15.803}, "sites": [["Zr", "2a", 0, 0, 0], ["Zr", "4j", 0.5, 0, 0.1728], ["Ti", "2c", 0.5, 0.5, 0], ["Bi", "4j", 0.5, 0, 0.3627]], "relaxed_in": "r²SCAN", "starting_structure": "a calculated one from the Alexandria database", "slab": {"atoms": 36, "thickness_A": 12.5, "surface_cell": {"a": 8.04, "b": 8.43, "gamma": 76.5}}}, "values": {"mean_surface_energy_J_per_m2": 1.47, "work_function_eV": [4.17, 3.61], "mean_tensile_surface_stress_averaged_over_directions_N_per_m": 1.7, "outer_atoms_move_out_from_slab_middle_A": [{"Bi": -0.01}, {"Zr": -0.2}], "moment_within_spheres_of_topmost_atoms_μB": [{"Ti": 1.16}, {"Ti": 0.87}], "their_moment_within_spheres_in_the_crystal_μB": [{"Ti": 0.97}, {"Ti": 0.97}]}, "ground_state": {"method": "r²SCAN", "program": "dft", "energy_above_hull_meV_per_atom": 0, "magnetic_order": "antiferromagnetic"}, "notes_on_the_results": {"notes": ["Another cut of this face gives 1.41 J/m², as the mean of its two sides.", "Another cut of this face gives 1.46 J/m².", "The remaining notes are on the crystal's structure and ground state.", "Only some starts reach its moments, and DFT often gives such a metal moments that the real one lacks, so this one's may not be real.", "In its magnetic order, a distortion strains the crystal by up to 0.2% and shifts atoms by up to 0.02 Å, which is averaged out in the structure that is given."]}, "run_times": {"this_property": ["The learned potential PET-OMat, first guess at the structure, which DFT may not use (12 atoms): 10 s on 4 vCPUs (AMD EPYC).", "The learned potential PET-OMat, screening and relaxations of candidate slabs, 3 runs (at most 96 atoms): from 89 s (1 face) to 3.5 min (12 faces) on 16 vCPUs (AMD EPYC), summing to 6.5 min.", "r²SCAN relaxation in a fixed cell, 8 runs (spin-polarised, cell with vacuum): from 42 s (24 atoms, 45 k-points, 5 steps) to 24 min (48 atoms, 25 k-points, 8 steps) on 16 vCPUs, summing to 1.9 h.", "r²SCAN single point, 12 runs (spin-polarised): from 65 s (12 atoms, 819 k-points) to 16 min (48 atoms, 49 k-points, cell with vacuum) on 16 vCPUs, summing to 84 min.", "Together these used 54 vCPU-hours.", "These runs were for 8 cuts of its faces together."]}}